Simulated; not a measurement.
{"formula": "Sr2BiV3O11", "space_group": "P-1", "property": "point defect", "of": {"defect": "F on O's site", "site": ["O", "2i", 0.084, 0.2584, 0.9726]}, "method": {"name": "r²SCAN supercell at one k-point, searched from several starting structures in PBEsol, corrected for its size, and set against HSE06's band edges", "program": "VASP 6.6.1, with our DFT code for the band edges and the permittivity, and pydefect 0.10.1 for the correction"}, "notes": ["Only the nearest neighbours are listed, so longer bonds may be left out. In such a compound of Bi and V, HSE06's gap may be too wide as well as too narrow, and the levels' depths err with it. The edges' error also passes into the formation energies of charged states, and of those with a shallow or localised carrier."], "caution": "Some of these results are doubtful; see the notes after them.", "structure": {"cell": {"a": 6.984, "b": 7.009, "c": 10.225, "alpha": 98.87, "beta": 95.76, "gamma": 92.54}, "sites": [["Sr", "2i", 0.147, 0.2543, 0.4761], ["Sr", "2i", 0.1583, 0.6079, 0.8646], ["Bi", "2i", 0.3468, 0.076, 0.1406], ["V", "2i", 0.1392, 0.1114, 0.8351], ["V", "2i", 0.3423, 0.7634, 0.5391], ["V", "2i", 0.3683, 0.5769, 0.237], ["O", "2i", 0.0451, 0.0578, 0.2327], ["O", "2i", 0.084, 0.2584, 0.9726], ["O", "2i", 0.1634, 0.4655, 0.2633], ["O", "2i", 0.1861, 0.9139, 0.489], ["O", "2i", 0.2002, 0.2576, 0.7301], ["O", "2i", 0.1998, 0.6041, 0.5986], ["O", "2i", 0.3276, 0.7493, 0.1375], ["O", "2i", 0.3285, 0.9719, 0.8927], ["O", "2i", 0.4686, 0.1264, 0.3506], ["O", "2i", 0.4734, 0.6596, 0.4055], ["O", "2i", 0.4926, 0.4026, 0.1561]], "relaxed_in": "r²SCAN", "starting_structure": "a calculated one from the Materials Project"}, "values": {"host_band_gap_eV": 4.05, "stable_charges": [1, 0], "transition_levels": [{"charges": "+1/0", "above_valence_band_eV": 2.88, "below_conduction_band_eV": 1.17}], "formation_energy_with_fermi_level_at_valence_band_top_eV": {"+1": -1.76, "0": 1.12}, "formation_energy_with_fermi_level_in_mid_gap_eV": 0.26, "growth_for_these_energies": {"favours_the_defect": "most", "chemical_potentials_from_elements_at_0_K_eV": {"F": -3.76, "O": -2.37}, "in_equilibrium_with": ["solid BiVO₄ from the Materials Project", "solid SrF₂ from the Materials Project", "solid V₅O₉", "solid Sr₅V₃O₁₂F from the Materials Project"]}, "unpaired_electrons": {"+1": 0, "0": 1}, "capture_of_a_carrier": {"charge_before": 0, "captures": "hole", "zero_phonon_line_eV": 2.88, "relaxation_energy_eV": 1.25, "mean_phonon_energy_meV": 65, "huang_rhys_factor": 19.3, "classical_barrier_to_nonradiative_capture_eV": 0.53, "emission_peak_if_radiative_eV": 1.63, "emission_width_at_300_K_eV": 0.73}}, "ground_state": {"method": "r²SCAN", "program": "our DFT code", "energy_above_hull_meV_per_atom": 0, "magnetic_order": "none"}, "notes_on_the_results": {"notes": ["Charges from +1 to −1 were calculated, in a supercell of 68 atoms whose images lie 9.7 Å apart. There, at one mean-value k-point, away from Γ, VASP relaxed eleven defect structures with PBEsol, and then, with r²SCAN, the best at each charge that the defect held. A relaxation stops, often at its first step in the second functional, once it is predicted to gain under 4 meV more in the first or 8 meV in the second, and that gain is counted. One that runs out of steps may have up to 50 meV left. The size correction (after Kumagai and Oba) uses a static permittivity of 12.8 to 20.0 by axis. Of three sites it is on the one that is lowest at a charge of +1, by 0.11 and 0.80 eV in PBEsol. Its other charges were started only there, and on another site its levels may differ. Of the eleven sites that O has, only three were calculated.", "Aligned by the mean electrostatic potential, HSE06's valence-band top lies 0.52 eV below r²SCAN's, and its conduction-band bottom 0.50 eV above r²SCAN's, whose gap is 3.03 eV with the supercell's settings. These values leave out spin–orbit coupling, which narrows the ground state's gap by 0.09 eV. Unless it is said below, a deep level stays put while those edges move, so its depth changes by that edge's shift.", "At a charge of +1, it has 1 V at 1.83 Å and 1 Sr at 2.63 Å, where O had 1 V at 1.70 Å and 1 Sr at 2.60 Å. At a charge of 0, with one unpaired electron and 85% of the atoms' spin on one V, it has 1 V at 1.91 Å and 1 Sr at 2.60 Å, where O had 1 V at 1.70 Å and 1 Sr at 2.60 Å.", "At a charge of 0 the defect can capture a hole from the valence-band top, which frees 2.88 eV. The atoms then move, by 3.6 amu^½ Å in mass-weighted distance, and give 1.25 eV to phonons, so the emission peaks at 1.63 eV. Of that relaxation, 0.36 eV is the correction for the cell's size, mostly for the ions' polarisation beyond it. The motion and its forces are only those within the cell. By the forces that set off that motion, the phonons' mean energy is 65 meV, and so the Huang–Rhys factor is 19. That makes the band 0.67 eV wide at half its height in the cold, and 0.73 eV at 300 K. The two states' parabolas cross 0.53 eV up, which is the classical barrier to capture without light. Any error in HSE06's gap passes into these energies. Stiff modes rule the phonons' mean energy, so the Huang–Rhys factor is a lower bound. The hole is taken from its band's edge, though by this method it first traps itself in this crystal, by 0.57 eV, which would lower the zero-phonon line by as much. In our tests in GaN, this method's emission peaks were 0.15 to 0.9 eV too low.", "At a charge of −1 the extra electrons spread widely from each of the search's usual starting structures that settled in PBEsol, whose conduction band lies too low. So three distorted starting structures were relaxed again at a k-point where that band lies 0.12 eV higher. None gave a settled structure with those electrons localised in the gap. A DX centre isn't ruled out.", "With the Fermi level at the valence-band top, the formation energy is 6.18 eV at a charge of −1. By these runs that charge is never stable, and in a larger cell the defect may not keep it.", "F₂ and O₂ are taken as no richer than at 1000 K and 1 bar, and all else is at 0 K. With the Fermi level less than 1.76 eV above the valence-band top its energy is below zero, so it would form until it had pushed the Fermi level back.", "The remaining notes are on the crystal's structure and ground state.", "Without spin–orbit coupling, a wide gap in r²SCAN of an oxide of Bi is typically within about 10% of the measured edge of absorption."], "on_the_method": {"known_error": "Twenty donors' levels were 0.15 eV from measured ones on average, but the seven deeper than 0.1 eV were 0.4 off and the worst 1.4; formation energies were 0.5 eV off for Schottky and Frenkel pairs, nearly all in halides, and a like calculation of neutral oxygen vacancies was 0.8 eV off."}}, "run_times": {"this_property": ["Our DFT code, r²SCAN single point (34 atoms, 24 k-points): 10 s on 16 vCPUs (AMD EPYC).", "Our DFT code, HSE06 single point with band energies (34 atoms, 12 k-points, bands at 2 k-points): 3.6 min on 16 vCPUs (AMD EPYC).", "Our DFT code, r²SCAN single point with band energies (34 atoms, 40 k-points, bands at 4 k-points): 15 s on 16 vCPUs (AMD EPYC).", "Our DFT code, r²SCAN DFPT Γ-point phonons, permittivity and Born charges with their ground state (34 atoms, 24 k-points, further k-points of its own for the field's response): 2.3 min on 16 vCPUs (Intel Xeon).", "pydefect, finite-size charge corrections, 13 runs: 2 to 4 s each on 4 vCPUs (AMD EPYC), summing to 32 s.", "Its runs, timed or not, include those on the perfect crystal, and any on an element, but not those behind its hull of competing phases."]}}